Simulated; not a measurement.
{"formula": "BaCu5AgP2", "space_group": "P4/mmm", "property": "relaxed structure and formation energy", "method": {"name": "r²SCAN", "program": "dft", "known_error": "On compounds other than oxides and halides in our tests, it missed measured formation enthalpies by 0.06 eV per atom and volumes by 1.6% on average. Its competing phases and elements may have used any of our builds. Put on one zero, their energies agreed within 0.13 meV per atom in nine of ten, but about one magnetic run in fifty ended in another state."}, "notes": ["A learned potential took the relaxation's first steps, and DFT finished it. No distortion of lower symmetry was looked for, except any that an order of spins or orbitals brings, so the crystal may be unstable against one.", "The hull is built from a list of measured and predicted phases of these elements, in the same method. Most of those were relaxed by a learned potential and then loosely by DFT, which in a few left the potential's cell as it was.", "In our tests the cohesive energies of 22 transition metals missed by 0.4 eV per atom on average, and a compound carries its elements' errors in proportion.", "The states at the Fermi level are averaged over about 0.1 eV.", "A label such as Cu1 counts that element's sites, in the structure's order.", "The formation energy is relative to bcc Ba, fcc Cu, fcc Ag and black P (measured enthalpies usually start from red P or else from white P, which lies higher).", "Our list of phases has no other structure of this formula, so none was compared.", "The relaxed crystal is itself among the listed phases, one from the Materials Project."], "values": {"formation_energy_eV_per_atom": -0.365, "energy_above_hull_meV_per_atom": 17, "cohesive_energy_eV_per_atom": 3.83, "band_gap_eV": 0.0, "states_at_fermi_level_per_eV_per_atom": 0.21, "unenhanced_sommerfeld_coefficient_mJ_per_K2_per_mol_of_atoms": 0.49, "density_g_per_cm3": 6.88, "volume_Å3_per_atom": 16.77, "magnetic_order": "none", "dimensions_of_bonding": 3, "is_polar": false, "nearest_neighbours_Å": {"Cu–P": 2.28, "Cu–Ag": 2.62, "Ba–P": 3.46}, "neighbours": {"Ba": "8 P at 3.46 Å [BaP₈ cube]", "Cu1": "2 P at 2.57 Å, 8 Cu at 2.62 Å and 4 Ag at 2.92 Å", "Cu2": "2 P at 2.28 Å (130° apart), 6 Cu (2 at 2.62 and 4 at 2.92 Å) and 2 Ag at 2.62 Å", "Ag": "12 Cu (8 at 2.62 and 4 at 2.92 Å) [distorted cuboctahedron]", "P": "5 Cu (4 at 2.28 and 1 at 2.57 Å) and 4 Ba at 3.46 Å"}, "shortest_distances_of_other_pairs_Å": {"Ba–Cu": 3.5}, "lowest_mixture_of_other_formulas": [{"formula": "BaCu4P2", "space_group": "Cmmm", "share_of_atoms": 0.778, "formation_energy_eV_per_atom": -0.491, "structure_is_from": "OQMD"}, {"formula": "Ag", "share_of_atoms": 0.111}, {"formula": "Cu", "share_of_atoms": 0.111}], "energy_above_that_mixture_meV_per_atom": 17}, "structure": {"cell": {"a": 4.126, "c": 8.867}, "sites": [["Ba", "1a", 0, 0, 0], ["Cu", "1d", 0.5, 0.5, 0.5], ["Cu", "4i", 0, 0.5, 0.3185], ["Ag", "1b", 0, 0, 0.5], ["P", "2h", 0.5, 0.5, 0.2098]], "relaxed_in": "r²SCAN", "before_relaxation": {"source": "a calculated one from the Materials Project", "space_group": "P4/mmm", "cell": {"a": 4.112, "c": 9.207}, "sites": [["Ba", "1a", 0, 0, 0], ["Cu", "1d", 0.5, 0.5, 0.5], ["Cu", "4i", 0, 0.5, 0.3116], ["Ag", "1b", 0, 0, 0.5], ["P", "2h", 0.5, 0.5, 0.2016]]}}, "notes_on_the_results": {"notes": ["Through its 8 P, Ba shares faces with 4 Ba, and edges with 4 Ba. That count leaves out Cu and Ag.", "No lower state came from starting with parallel spins."]}, "run_times": {"relaxation_and_ground_state": ["r²SCAN single point, 5 runs (9 atoms): from 9 s (216 k-points, light settings) to 19 s (216 k-points, spin-polarised, light settings) on 4 vCPUs (AMD EPYC), summing to 77 s.", "r²SCAN relaxation (9 atoms, 294 k-points, 5 steps): 25 s on 4 vCPUs (AMD EPYC).", "r²SCAN relaxation (9 atoms, 576 k-points, 5 steps): 14 s on 16 vCPUs (AMD EPYC).", "r²SCAN single point with band energies (9 atoms, 294 k-points, bands at 148 k-points): 12 s on 16 vCPUs (AMD EPYC).", "Together these used 14 vCPU-minutes."]}}